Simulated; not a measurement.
{"formula": "Co3Ga4", "space_group": "R-3m", "property": "Raman spectrum", "method": {"name": "harmonic modes at Γ, from force constants by displacements in r²SCAN", "program": "The DFT code, with our own scripts for the modes and their symmetries", "known_error": "In our tests on 8 metals, half of 23 measured Raman lines were met within 2.1%, but three were 13 to 15% off."}, "notes": ["The lines' areas aren't calculated.", "The magnetic order has less symmetry than the atoms, and the modes are averaged over its domains, so any splitting that it causes is left out.", "Scattering by magnons is left out.", "The k-points can move a metal's low modes far: in our tests a denser mesh raised one by half in one metal, and made a large imaginary one real in another.", "The remaining notes are on the crystal's structure and ground state.", "r²SCAN puts the magnetic metals Cr, Fe and Co too low in energy beside many of their compounds, so one that has been made can seem unstable, most of all where that element is among its competing phases."], "caution": "Some of these results are doubtful; see the notes after them.", "values": {"lines_allowed_by_symmetry": 6, "strongest_line_cm-1": null, "strongest_line_percent_of_area": null, "strongest_line_efficiency_1e-9_per_cm_per_sr": null, "total_efficiency_1e-9_per_cm_per_sr": null, "lines": [{"frequency_cm-1": 104, "symmetry": "Eg", "kinetic_energy_and_motion": "Ga 62%, Co 38%"}, {"frequency_cm-1": 146, "symmetry": "A1g", "kinetic_energy_and_motion": "Ga 81%, Co 19%"}, {"frequency_cm-1": 188, "symmetry": "Eg", "kinetic_energy_and_motion": "Ga 84%, Co 16%"}, {"frequency_cm-1": 214, "symmetry": "A1g", "kinetic_energy_and_motion": "Ga 94%"}, {"frequency_cm-1": 255, "symmetry": "A1g", "kinetic_energy_and_motion": "Co 75%, Ga 25%"}, {"frequency_cm-1": 263, "symmetry": "Eg", "kinetic_energy_and_motion": "Ga 55%, Co 45%"}], "optical_modes_by_where_symmetry_allows_them": {"Raman": "3A1g + 3Eg", "infrared": "3A2u + 3Eu"}}, "structure": {"cell": {"a": 4.016, "c": 19.319}, "sites": [["Co", "3a", 0, 0, 0], ["Co", "6c", 0, 0, 0.2544], ["Ga", "6c", 0, 0, 0.1292], ["Ga", "6c", 0, 0, 0.3811]], "relaxed_in": "r²SCAN", "starting_structure": "a calculated one from the Alexandria database"}, "ground_state": {"method": "r²SCAN", "program": "dft", "energy_above_hull_meV_per_atom": 34, "magnetic_order": "antiferromagnetic"}, "notes_on_the_results": {"notes": ["In r²SCAN the crystal has no gap, so any laser would be in resonance.", "A separate calculation of its harmonic spectrum, by frozen waves, found no imaginary mode at its own wavevectors.", "The remaining notes are on the crystal's structure and ground state.", "DFT often gives a metal weak moments that the real one lacks, so this one's may not be real.", "In its magnetic order, a distortion shifts atoms by up to 0.01 Å, which is averaged out in the structure that is given."]}, "run_times": {"this_property": ["r²SCAN finite-difference Γ-point phonons with their ground state (14 atoms, 490 k-points, spin-polarised): 1.8 h on 16 vCPUs (Intel Xeon)."]}}